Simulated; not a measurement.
{"formula": "RbGaCr2O8", "space_group": "C2/m", "property": "band gap", "method": {"name": "HSE06, without phonons or spin–orbit coupling, but for the values that name the coupling", "program": "dft", "known_error": "We have no test on chromates, and in our tests on 35 oxides of other early transition metals with wide gaps, HSE06 lay 1.0 eV above the measured edge of absorption on average."}, "notes": ["The chromate ion also absorbs light below this gap, by an excitation within the ion, so the gap is no edge of absorption.", "HSE06's band edges were sought on its k-mesh, at points where the ground state's bands lie at or near their edges, and where its own levels pointed to a narrower gap. So a place that symmetry doesn't fix is usually taken from those bands, and is only rough.", "Coordinates of k are in the reciprocal axes of the conventional cell."], "values": {"band_gap_eV": 3.76, "gap_type": "indirect", "valence_top_at": "zone-boundary point k = (0, 0, 0.5)", "conduction_bottom_at": "near k = (0, 0.7, 0)", "least_direct_gap_eV": 3.92, "least_direct_gap_at": "zone-boundary point k = (1, 0, 0)", "band_gap_with_spin_orbit_eV": 3.76}, "structure": {"cell": {"a": 8.59, "b": 5.442, "c": 8.035, "beta": 95.94}, "sites": [["Rb", "2a", 0, 0, 0], ["Ga", "2c", 0, 0, 0.5], ["Cr", "4i", 0.3771, 0, 0.695], ["O", "4i", 0.2278, 0, 0.5518], ["O", "4i", 0.3231, 0, 0.8794], ["O", "8j", 0.0159, 0.2491, 0.327]], "relaxed_in": "r²SCAN", "starting_structure": "a calculated one from the Materials Cloud three-dimensional crystals database, as copied in the data set Massive Atomic Diversity"}, "ground_state": {"method": "r²SCAN", "program": "dft", "energy_above_hull_meV_per_atom": 0, "band_gap_eV": 2.66, "magnetic_order": "none"}, "notes_on_the_results": {"notes": ["Spin–orbit coupling doesn't change the gap in r²SCAN on this structure, and so is taken not to change HSE06's."]}, "run_times": {"this_property": ["HSE06 single point with band energies (12 atoms, 63 k-points, bands at 8 k-points): 20 s on 16 vCPUs (AMD EPYC).", "r²SCAN+SOC single point with band energies (12 atoms, 48 k-points, with a search for the band edges over many further k-points): 7 s on 16 vCPUs (AMD EPYC).", "Together these used 7.2 vCPU-minutes.", "Of these, the runs added for a study of the band edges with spin–orbit coupling (methods run: r²SCAN+SOC) used 1.9 vCPU-minutes.", "A calculation may also rest on runs that weren't added for it."]}}